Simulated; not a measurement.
{"formula": "C10H8Dy2N4O14S", "space_group": "C2/c", "property": "point defect", "of": {"defect": "O vacancy", "site": ["O", "8f", 0.2385, 0.4012, 0.6809]}, "method": {"name": "DD-RSH-CAM supercell at one k-point, with the atoms held where r²SCAN+rVV10 left them after a search in PBEsol, and corrected for its size", "program": "VASP 6.6.1, with our DFT code for the band gap and the permittivities, and pydefect 0.10.1 for the correction", "known_error": "Seven anion vacancies' levels were 0.2 eV from measured ones on average."}, "notes": ["Only the nearest neighbours are listed, so longer bonds may be left out.", "In our tests on nine oxides of Zn, Cd or main-group metals, DD-RSH-CAM's gap was always wider than the measured one, by 0.7 eV on average. So this gap may be too wide, and levels may lie nearer one edge or both than is given.", "The remaining notes are on the crystal's structure and ground state.", "Dy is calculated as trivalent, with its 4f electrons held in the core, so their moment and levels are left out. Its PAW file is pslibrary's, regenerated with an added f projector that was set by agreement with VASP.", "The gap in r²SCAN+rVV10 is usually too narrow, but the 4f levels that are left out, above all Pr's and Tb's, can really lie inside a wide gap, and make the real one narrower still."], "caution": "Some of these results are doubtful; see the notes after them.", "values": {"host_band_gap_eV": 6.32, "stable_charges": [2, 0], "further_charges_may_be_stable": true, "transition_levels": [{"charges": "+2/0", "above_valence_band_eV": 2.8, "below_conduction_band_eV": 3.52}]}, "structure": {"cell": {"a": 20.935, "b": 6.584, "c": 12.869, "beta": 108.91}, "sites": [["Dy", "8f", 0.1474, 0.0662, 0.2858], ["C", "8f", 0.0823, 0.4764, 0.0876], ["C", "8f", 0.1261, 0.3894, 0.9596], ["C", "8f", 0.1322, 0.2323, 0.0337], ["C", "8f", 0.1543, 0.4241, 0.8696], ["C", "8f", 0.1646, 0.0318, 0.0446], ["O", "8f", 0.0413, 0.1101, 0.6999], ["O", "8f", 0.0493, 0.1426, 0.333], ["O", "8f", 0.1599, 0.3958, 0.3424], ["O", "8f", 0.173, 0.2744, 0.8255], ["O", "8f", 0.169, 0.0627, 0.633], ["O", "8f", 0.186, 0.041, 0.4728], ["O", "8f", 0.2385, 0.4012, 0.6809], ["N", "8f", 0.0939, 0.4591, 0.4961], ["N", "8f", 0.1054, 0.2897, 0.1134], ["H", "8f", 0.058, 0.4297, 0.6327], ["H", "8f", 0.0795, 0.3244, 0.4563], ["H", "8f", 0.2203, 0.4089, 0.7416], ["H", "8f", 0.2154, 0.2785, 0.6426], ["S", "4e", 0, 0.013, 0.25]], "relaxed_in": "r²SCAN+rVV10", "starting_structure": "a measured one from the Crystallography Open Database"}, "ground_state": {"method": "r²SCAN+rVV10", "program": "our DFT code", "energy_above_hull_meV_per_atom": 103, "magnetic_order_without_4f_moments": "none"}, "notes_on_the_results": {"notes": ["Charges from +4 to 0 were calculated, in a supercell of 156 atoms whose images lie 11.0 Å apart. There, at one mean-value k-point, away from Γ, VASP relaxed 16 defect structures with PBEsol, and then, with r²SCAN+rVV10, the best at each charge that the defect held. A relaxation stops, often at its first step in the second functional, once it is predicted to gain under 4 meV more in the first or 8 meV in the second, and that gain is counted. One that runs out of steps may have up to 50 meV left. The size correction (after Kumagai and Oba) uses a static permittivity of 4.7 to 6.1 by axis. Of two sites it is on the one that is lowest at a charge of +2, by 1.52 eV in PBEsol. Its other charges were started only there, and on another site its levels may differ. Of the seven sites that O has, only three were calculated.", "VASP then ran DD-RSH-CAM on three of the defect's structures and on the perfect cell, with the atoms held. Those are the states that were stable in r²SCAN or might become so, and the hybrid hasn't tested any other charge. The valence-band top is the perfect cell's highest level, moved by r²SCAN's step from its k-point to the true top, and the gap of 6.3 eV is DD-RSH-CAM's by our DFT code. The 4f electrons of Dy are held in the core, so any band edge, level or trapping that they would bring is left out. DD-RSH-CAM's share of exact exchange falls from 100% at short range to 36% at long range, which is the inverse of the crystal's electronic permittivity, and is half way between at 0.4 Å.", "As the Fermi level rises through the gap, the defect's charge goes from +2 to 0. (+2/0) lies 2.80 eV above the valence-band top and 3.52 eV below the conduction-band bottom. It takes more than one electron at once (negative U), and there the charge +1 lies 1.03 eV higher. No negative state was found to be stable in the gap.", "Counting from the valence-band top, the study from r²SCAN+rVV10's energies, in HSE06's gap of 4.5 eV, has (+2/0) at 1.75 eV. That puts (+2/0) 2.77 eV below HSE06's conduction-band bottom.", "At a charge of +2, one H atom nearby moves 1.0 Å away from the site, and then has 1 O at 1.01 Å, while one other H atom moves 0.7 Å away from the site, and 4 atoms have between them formed 2 H–O bonds of 0.97 to 1.01 Å. At a charge of 0, one H atom nearby moves 1.1 Å, into the empty site, and then has 1 H at 0.76 Å, while one other H atom moves 0.7 Å towards the site.", "At a charge of +2, DD-RSH-CAM leaves a force of 1.8 eV/Å, net of any in the perfect cell, on an atom, so that state might gain up to some tenths of an eV by relaxing.", "It didn't settle on every site, so a lower one may have been missed. No run was made at a negative charge, since the search stops where PBEsol shows no level of the defect's own for more electrons, so such a state isn't ruled out. Not every starting structure settled in the search for a distortion that traps an electron at a charge of +2, so a lower state at a charge of +1 may have been missed."]}, "run_times": {"this_property": ["Our DFT code, r²SCAN DFPT permittivity and Born charges with their ground state (78 atoms, 16 k-points): 14 min on 16 vCPUs (Intel Xeon).", "Our DFT code, RPA@r²SCAN dielectric matrix at one q-point with its ground state (78 atoms, 3 k-points, 3,500 empty bands, 100 eV screening cutoff): 8.5 min on 16 vCPUs (Intel Xeon).", "Our DFT code, DD-RSH-CAM single point (78 atoms, 9 k-points): 4.4 min on 32 vCPUs (Intel Xeon).", "Our DFT code, DD-RSH-CAM's screened stand-in single point with band energies (78 atoms, 9 k-points, bands at 1 k-point): 6.4 min on 32 vCPUs (Intel Xeon).", "Our DFT code, r²SCAN single point, 2 runs (78 atoms): 14 s (16 k-points) and 15 s (60 k-points) on 16 vCPUs.", "Our DFT code, r²SCAN single point with band energies, 3 runs (78 atoms): from 14 s (16 k-points, bands at 5 k-points) to 19 s (30 k-points, bands at 4 k-points) on 16 vCPUs, summing to 52 s.", "Our DFT code, HSE06 single point with band energies (78 atoms, 9 k-points, bands at 1 k-point): 4.7 min on 32 vCPUs (Intel Xeon).", "Our DFT code, r²SCAN DFPT Γ-point phonons, permittivity and Born charges with their ground state (78 atoms, 16 k-points): 2.7 h on 16 vCPUs (AMD EPYC).", "pydefect, finite-size charge corrections, 23 runs: 2 to 9 s each on 4 vCPUs, summing to 67 s.", "Its runs, timed or not, include those on the perfect crystal, and the semilocal search for the defect's structures."]}}